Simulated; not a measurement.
{"formula": "C8H7O2RbTe", "space_group": "P2_1/c", "property": "electric field gradients and quadrupole couplings", "method": {"name": "r²SCAN+rVV10", "program": "dft", "known_error": "In our tests on 74 crystals, 83 quadrupole couplings of various elements lay typically 10% from the measured ones, and within 25% four times in five, though small ones can be far off."}, "notes": ["The gradients are for atoms at rest. Vzz is the tensor's principal value of largest size. A coupling is the size of eQVzz/h, for the isotope's tabulated quadrupole moment Q (Stone, IAEA, INDC(NDS)-0833, 2021). A site's number counts its element's sites in the structure's order.", "Spin–orbit coupling is left out, which can move the gradients at and beside Te. In our tests it moved some heavy elements' by next to nothing, and Bi's in Bi₂Se₃ by over half.", "Our tests had no ²H. Where water or a CH₃, NH₃ or NH₄ group turns, a measured coupling is an average, and can be far smaller.", "The remaining notes are on the crystal's structure and ground state.", "The gap in r²SCAN+rVV10 is typically 20 to 30% too narrow, by our tests."], "caution": "Some of these results are doubtful; see the notes after them.", "values": {"sites": {"Rb": {"Vzz_1e21_V_per_m2": 3.49, "asymmetry": 0.7, "Vzz_axis": "at 90° to its shortest bond (to O)", "isotope": "87Rb", "quadrupole_coupling_size_MHz": 11.3, "highest_NQR_line_MHz": 6.07}, "H1": {"Vzz_1e21_V_per_m2": 2.91, "asymmetry": 0.09, "isotope": "2H", "quadrupole_coupling_size_MHz": 0.201, "highest_NQR_line_MHz": 0.155}, "H2": {"Vzz_1e21_V_per_m2": 2.87, "asymmetry": 0.06, "isotope": "2H", "quadrupole_coupling_size_MHz": 0.199, "highest_NQR_line_MHz": 0.152}, "H3": {"Vzz_1e21_V_per_m2": 2.6, "asymmetry": 0.08, "isotope": "2H", "quadrupole_coupling_size_MHz": 0.18, "highest_NQR_line_MHz": 0.138}, "H4": {"Vzz_1e21_V_per_m2": 2.82, "asymmetry": 0.09, "isotope": "2H", "quadrupole_coupling_size_MHz": 0.195, "highest_NQR_line_MHz": 0.15}, "H5": {"Vzz_1e21_V_per_m2": 2.68, "asymmetry": 0.08, "isotope": "2H", "quadrupole_coupling_size_MHz": 0.185, "highest_NQR_line_MHz": 0.142}, "H6": {"Vzz_1e21_V_per_m2": 2.79, "asymmetry": 0.07, "isotope": "2H", "quadrupole_coupling_size_MHz": 0.193, "highest_NQR_line_MHz": 0.148}, "H7": {"Vzz_1e21_V_per_m2": 2.87, "asymmetry": 0.06, "isotope": "2H", "quadrupole_coupling_size_MHz": 0.198, "highest_NQR_line_MHz": 0.152}, "C1": {"Vzz_1e21_V_per_m2": 2.24, "asymmetry": 0.32}, "C2": {"Vzz_1e21_V_per_m2": -3.38, "asymmetry": 0.26}, "C3": {"Vzz_1e21_V_per_m2": 3.35, "asymmetry": 0.09}, "C4": {"Vzz_1e21_V_per_m2": 1.45, "asymmetry": 0.87}, "C5": {"Vzz_1e21_V_per_m2": 4.08, "asymmetry": 0.15}, "C6": {"Vzz_1e21_V_per_m2": 4.78, "asymmetry": 0.0}, "C7": {"Vzz_1e21_V_per_m2": 2.59, "asymmetry": 0.05}, "C8": {"Vzz_1e21_V_per_m2": 3.02, "asymmetry": 0.24}, "O1": {"Vzz_1e21_V_per_m2": 17.2, "asymmetry": 0.7, "isotope": "17O", "quadrupole_coupling_size_MHz": 10.6, "highest_NQR_line_MHz": 2.95}, "O2": {"Vzz_1e21_V_per_m2": -14.8, "asymmetry": 0.12, "isotope": "17O", "quadrupole_coupling_size_MHz": 9.18, "highest_NQR_line_MHz": 2.74}, "Te": {"Vzz_1e21_V_per_m2": 65.2, "asymmetry": 0.68}}}, "structure": {"cell": {"a": 5.312, "b": 7.883, "c": 22.956, "beta": 95.85}, "sites": [["Rb", "4e", 0.2026, 0.2293, 0.0096], ["H", "4e", 0.1327, 0.712, 0.197], ["H", "4e", 0.1303, 0.251, 0.7232], ["H", "4e", 0.196, 0.6471, 0.105], ["H", "4e", 0.371, 0.721, 0.5606], ["H", "4e", 0.4324, 0.7131, 0.6387], ["H", "4e", 0.4592, 0.4768, 0.2274], ["H", "4e", 0.499, 0.6738, 0.3126], ["C", "4e", 0.0074, 0.1882, 0.806], ["C", "4e", 0.0382, 0.0821, 0.8547], ["C", "4e", 0.1589, 0.1669, 0.7606], ["C", "4e", 0.218, 0.5499, 0.3571], ["C", "4e", 0.2588, 0.6604, 0.4095], ["C", "4e", 0.2876, 0.7294, 0.6018], ["C", "4e", 0.3394, 0.0386, 0.7626], ["C", "4e", 0.3633, 0.5707, 0.3103], ["O", "4e", 0.1052, 0.5949, 0.5994], ["O", "4e", 0.2798, 0.597, 0.4592], ["Te", "4e", 0.2647, 0.5752, 0.8942]], "relaxed_in": "r²SCAN+rVV10", "starting_structure": "a measured one from the Crystallography Open Database"}, "ground_state": {"method": "r²SCAN+rVV10", "program": "dft", "energy_above_hull_meV_per_atom": 238, "magnetic_order": "none"}, "notes_on_the_results": {"notes": ["Where the asymmetry is near 1, Vzz's sign and axis say little.", "The remaining notes are on the crystal's structure and ground state.", "Its volume ends 6% smaller than in the measured structure from which it began. The calculation leaves out thermal and zero-point expansion."]}, "run_times": {"this_property": ["r²SCAN+rVV10 single point with electric field gradients (76 atoms, 48 k-points): 35 s on 16 vCPUs (AMD EPYC)."]}}